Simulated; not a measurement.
{"formula": "SmVO4", "space_group": "I4_1/a", "property": "Seebeck coefficient against doping and temperature", "of": {"carriers": "electrons"}, "method": {"name": "Boltzmann equation at a constant relaxation time, on r²SCAN's bands with spin–orbit coupling", "program": "VASP 6.6.1 and BoltzTraP2 26.3.1", "known_error": "In our only tests with gaps over 1 eV in r²SCAN, on three oxides and TiCoSb, whose gaps reach 2.2 eV, it fell short of all 14 measured coefficients, typically by a third."}, "notes": ["The bands are VASP's, with its own PAW files, since our DFT code can't give spin–orbit coupling with the PAW files that we made to hold 4f in the core. So their gap without the coupling can differ from the ground state's.", "BoltzTraP2 interpolated the bands from 163 k-points that symmetry leaves distinct, and misses further points near the edges by about 1 meV.", "Each mass is that of one parabolic band with as many electrons and the same conductivity or Seebeck coefficient.", "The values without an axis are for grains of all orientations side by side.", "While one sign of carrier conducts, the coefficient depends on how the relaxation time changes with energy, and not on its length. The second set of values has scattering in proportion to the density of states, which in doped crystals missed measurements by more, nearly always falling short, and sometimes had the wrong sign.", "Doping only moves the Fermi level in the static crystal's bands, which is crude at 10²¹ per cm³. Phonon drag and polarons are left out, and whether the crystal can be so doped or so heated isn't calculated.", "The remaining notes are on the crystal's structure and ground state.", "A real form can lie above another if it is made at high pressure or temperature. DFT can also misrank two forms, as r²SCAN puts rutile above anatase, and hcp Co above bcc.", "Sm is calculated as trivalent, with its 4f electrons held in the core, so their moment and levels are left out. Its PAW file is pslibrary's, regenerated with an added f projector that was set by agreement with VASP.", "Sm's empty 4f level may really lie below the conduction band, and narrow the gap.", "The gap in r²SCAN is usually too narrow, unless a real 4f level lies inside it."], "caution": "Some of these results are doubtful; see the notes after them.", "structure": {"origin_choice": 2, "cell": {"a": 5.095, "c": 11.484}, "sites": [["Sm", "4a", 0, 0.25, 0.125], ["V", "4b", 0, 0.25, 0.625], ["O", "16f", 0.138, 0.0009, 0.2957]], "relaxed_in": "r²SCAN", "starting_structure": "a calculated one from the Materials Project"}, "values": {"net_doping_per_cm3": [1e+18, 1e+19, 1e+20, 1e+21], "seebeck_coefficient_microvolt_per_K": {"300 K": [-743, -545, -349, -172], "600 K": [-827, -628, -430, -235], "900 K": [-857, -659, -460, -262]}, "seebeck_coefficient_with_scattering_by_density_of_states_microvolt_per_K": {"300 K": [-656, -459, -265, -99], "600 K": [-772, -574, -377, -191], "900 K": [-825, -627, -429, -235]}, "seebeck_coefficient_by_axis_microvolt_per_K": {"a": {"300 K": [-746, -548, -352, -173], "600 K": [-828, -630, -432, -236], "900 K": [-858, -659, -461, -262]}, "c": {"300 K": [-716, -518, -324, -156], "600 K": [-809, -610, -413, -219], "900 K": [-850, -652, -454, -257]}}, "conductivity_over_relaxation_time_1e18_per_ohm_m_s": {"300 K": [0.009, 0.09, 0.89, 8.1], "600 K": [0.0067, 0.067, 0.67, 6.3], "900 K": [0.0053, 0.053, 0.53, 5.1]}, "conductivity_over_relaxation_time_by_axis_1e18_per_ohm_m_s": {"a": {"300 K": [0.012, 0.12, 1.2, 11], "600 K": [0.0092, 0.092, 0.92, 8.7], "900 K": [0.0074, 0.074, 0.74, 7.1]}, "c": {"300 K": [0.0026, 0.026, 0.25, 2.1], "600 K": [0.0016, 0.016, 0.16, 1.5], "900 K": [0.0012, 0.012, 0.12, 1.1]}}, "fermi_level_above_the_conduction_band_bottom_eV": {"300 K": [-0.15, -0.09, -0.03, 0.04], "600 K": [-0.38, -0.26, -0.14, -0.01], "900 K": [-0.62, -0.44, -0.26, -0.08]}, "conductivity_mass_in_electron_masses": {"300 K": [3.1, 3.1, 3.2, 3.5], "600 K": [4.2, 4.2, 4.2, 4.5], "900 K": [5.3, 5.3, 5.3, 5.5]}, "seebeck_mass_in_electron_masses": {"300 K": [6.9, 6.9, 7.0, 7.5], "600 K": [6.6, 6.6, 6.6, 6.5], "900 K": [5.6, 5.6, 5.6, 5.4]}, "highest_power_factor_over_relaxation_time_1e10_W_per_m_K2_s": {"300 K": 24, "600 K": 35, "900 K": 35}, "doping_at_that_power_factor_per_cm3": {"300 K": 1e+21, "600 K": 1e+21, "900 K": 1e+21}, "seebeck_coefficient_at_that_power_factor_microvolt_per_K": {"300 K": -172, "600 K": -235, "900 K": -262}, "gap_of_these_bands_eV": 3.3}, "ground_state": {"method": "r²SCAN", "program": "our DFT code", "energy_above_hull_meV_per_atom": 21, "magnetic_order_without_4f_moments": "none"}, "notes_on_the_results": {"notes": ["The bands have a gap of 3.30 eV, against a gap of 3.31 eV without spin–orbit coupling. The 4f electrons of Sm are held in the core. That leaves out their moments, which would scatter the carriers, and their levels, which may lie in the gap and trap them.", "Within 0.3 eV of their bottom, the conduction bands have minima at the zone-boundary point k = (0, 0, 1) (one valley, shared by 2 bands) and at a point near k = (0.55, 0.38, 0) (4 valleys, 0.07 eV higher). Here k is in the reciprocal axes of the conventional cell. Valleys with a barrier of under 15 meV between them count as one.", "The highest power factor is sought among the dopings of 10¹⁷ to 10²¹ per cm³ that give the coefficient the carriers' own sign, and leave the Fermi level within 0.5 eV of the gap. At 300, 600 and 900 K it is still rising at one of those limits.", "The remaining notes are on the crystal's structure and ground state.", "The crystal lies 21 meV per atom above another structure of this formula, a measured one (COD 1527826) in space group I4_1/amd."]}, "run_times": {"this_property": ["VASP, r²SCAN single point, 2 runs (12 atoms): 47 s (32 k-points, light settings) and 2.1 min (128 k-points) on 4 vCPUs (Intel Xeon).", "VASP, r²SCAN single point with band energies (12 atoms, 75 k-points, bands at 86 k-points): 6.8 min on 4 vCPUs (AMD EPYC).", "VASP, r²SCAN+SOC single point with band energies, 3 runs (12 atoms, 75 k-points): from 7.7 min (bands at 5 k-points) to 22 min (bands at 146 k-points) on 16 vCPUs (Intel Xeon), summing to 39 min.", "BoltzTraP2, band interpolation and Boltzmann transport (12 atoms, 12 bands, 163 irreducible k-points): 9 s on 4 vCPUs (AMD EPYC).", "BoltzTraP2, band interpolation and search for valleys (12 atoms, 12 bands, 163 irreducible k-points): 4 s on 4 vCPUs (AMD EPYC).", "Together these used 11 vCPU-hours."]}}